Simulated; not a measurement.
{"title": "First ligand exchange, on hydroxylated α-Al₂O₃(0001), with 15.3 bridging OH per nm²: Hf(OMe)₄ monomer binds at O–H and loses OMe as MeOH", "sort": "first ligand exchange", "process": "Steps of this sort occur in a precursor's half-cycle of atomic layer deposition. These molecules and this surface are one of many combinations that were calculated for comparison, and need not be a working process.", "equation": "O–H* + Hf(OMe)₄ → O–Hf(OMe)₃* + MeOH", "notation": "A star marks what is bound to the surface. OMe is methoxo. Hf(OMe)₄ arrives as a monomer. Such compounds can form dimers or chains, and the energies leave out what it takes to part those.", "surface": "hydroxylated α-Al₂O₃(0001), with 15.3 bridging OH per nm²", "molecules": ["Hf(OMe)₄, tetramethoxohafnium", "MeOH, methanol"], "series": [{"series": "on several surfaces: Hf(OMe)₄ monomer binds at X–H and loses OMe as MeOH", "what_changes": "the surface", "here": "hydroxylated α-Al₂O₃(0001), with 15.3 bridging OH per nm²"}, {"series": "on hydroxylated α-Al₂O₃(0001), with 15.3 bridging OH per nm²: M(OMe)₄ binds at O–H and loses OMe as MeOH", "what_changes": "the central atom M", "here": "Hf (monomer)"}, {"series": "on hydroxylated α-Al₂O₃(0001), with 15.3 bridging OH per nm²: HfL₄ binds at O–H and loses L as HL", "what_changes": "the ligand L", "here": "OMe (monomer)"}], "method": {"slab": "The slab was cut from the bulk crystal, with 4 Al–O₃–Al layers, of which the lowest is held. Each outer Al was replaced by three H. Its back is bare and relaxed. The cell has r²SCAN+rVV10's own lattice constants. For this record DFT relaxed all but the 35 held atoms of the slab's 154 (Al₄₉H₂₁O₈₄), in a periodic cell of 12.58 by 12.58 Å at 120° (1.37 nm²) that is 25 Å high.", "dft": "Plane-wave PAW DFT in our DFT code, with a cutoff of 540 eV (around which the plane waves fade out), the Γ point alone, Gaussian smearing of 0.01 eV and a dipole correction. Each gas is one molecule in a box, at the same cutoff. Structures were converged on r²SCAN+rVV10's own forces, to 0.03 eV/Å unless a doubt says otherwise, by our optimiser, in which a learned potential only chooses the next point. Each energy is then a single point with a search for lower electronic states, magnetic ones included. The values in HSE06-D3(BJ), rev-vdW-DF2, RPBE and ωB97M-V are such single points on r²SCAN+rVV10's structures, and not those methods' own minima or saddles. RPBE has no dispersion term, so can put a state that dispersion binds, as it does a large adsorbed molecule, far too high.", "search": "Paths were searched with the potential PET-MAD (PET-MAD-S 1.6, learned from r²SCAN without spin), with D3(BJ) added. From 28 choices of reacting atoms it relaxed 275 poses with the bonds half made, tried to climb from 35 of them to saddles, and drove the bonds from 20 other starts, and found 33 paths, repeats included. The choices were of these sorts: at an OH bonded to two Al, with that group's own hydrogen; at an OH bonded to two Al, with the proton of a neighbour, an OH bonded to two Al; at an OH bonded to two Al, with that group's own hydrogen, from a start that also touches an OH bonded to two Al. A second learned potential made 188 further searches for saddles and relaxed 200 poses of the adsorbed gas. 8 of the lowest paths were then tried in DFT. The record gives one that runs downhill from the gas if there is one, and otherwise the lowest, preferring those without side reactions. Each saddle has a negative curvature in DFT, and was followed down on both sides. A lower path, or another reaction altogether, may exist. Any barrier between the gas and the path's start wasn't searched for in DFT.", "zero_point_terms": "They are harmonic, from the vibrations of 16 atoms at and around the reacting bonds, with all the others held. Each is for r²SCAN+rVV10's own states, and needn't suit a method whose value is between others. None is given for a value whose free molecule isn't wholly among those atoms.", "warnings": "The optimiser's points go through the program's interface for dynamics, which can warn of a trajectory's energy whenever the search jumps to an unrelated structure. A real change of electronic state at a given structure shows against its single point, and is then listed as a doubt."}, "known_errors": ["This sort of step missed our check against measurements. Against 4 measured apparent activation energies, of silanes with silica's OH and of water with Al–CH₃, with zero-point terms added, r²SCAN+rVV10 was off by 0.27 eV on average (31% of their mean size), and too low in 2. On the same structures the error was 0.26 eV (30%) in HSE06-D3(BJ), 0.28 eV (33%) in rev-vdW-DF2, 0.48 eV (56%) in RPBE. Of 5 differences over 0.3 eV between those cases, r²SCAN+rVV10 had the right sign in 3, and was off by 0.45 eV (55%) on average. One reference was measured in supercritical CO₂, and one is our slope through two measured rates. No barrier of a metal precursor, or on a nitride, was checked. As a rough test of energies, one molecule's ligand exchanges in r²SCAN+rVV10 released this share of a whole cycle's measured heat, which includes the film's condensation: 72% for Al₂O₃.", "In 97 random steps of this kind, searched with one potential, a second search with twice the tries found a path more than 0.1 eV lower, or one with no barrier, in 16, where barriers averaged 0.9 eV. Three slower ones hadn't ended, and neither search can find a mechanism that wasn't among its routes.", "On our structures, mostly of non-metals, VASP's single points repeated 133 of r²SCAN+rVV10's barriers to 0.008 eV on average (1% of their mean size), and 159 reaction energies to 0.012 eV (1%). A finer k-mesh moved such values by under 0.01 eV on average (under 1%), and by 0.17 eV at most.", "Energies are electronic ones, extrapolated to no smearing, with no zero-point, thermal or entropy terms and no spin–orbit coupling. They hold for this slab and coverage, and the slab's size wasn't varied for this case."], "reacting_bonds": {"site_and_mechanism": "at an OH bonded to two Al, with that group's own hydrogen, from a start that also touches an OH bonded to two Al", "bonds_to_form": ["H135–O162", "Hf155–O114"], "bonds_to_break": ["O114–H135"], "pairs_that_the_search_drew_together": ["Hf155–O128"], "bonds_free_to_break_or_stay": ["Hf155–O162"]}, "outcome": "One saddle was found on the path. The path's largest rise is from the path's end to the products apart.", "values": [{"quantity": "barrier", "definition": "The energy of the saddle less that of the adsorbed complex. The path itself starts 0.31 eV above the latter, and no barrier between those two was calculated.", "eV": {"r²SCAN+rVV10": 0.35, "HSE06-D3(BJ)": 0.32, "rev-vdW-DF2": 0.31, "RPBE": 0.31, "ωB97M-V": 0.36}, "agreement": "The slab's 4 methods with dispersion span 0.05 eV, or 14% of r²SCAN+rVV10's value.", "zero_point_term_to_add_eV": {"r²SCAN+rVV10": -0.09}}, {"quantity": "saddle's energy from the gas", "definition": "The energy of the saddle less that of the reactants apart. It's negative where the saddle lies below the gas's level.", "eV": {"r²SCAN+rVV10": -1.7, "HSE06-D3(BJ)": -1.7, "rev-vdW-DF2": -1.4, "RPBE": 0.6, "ωB97M-V": -1.62}, "agreement": "The slab's 4 methods with dispersion agree on the sign, and span 0.30 eV, or 18% of r²SCAN+rVV10's value. RPBE, without dispersion, has the opposite sign to r²SCAN+rVV10."}, {"quantity": "reverse barrier", "definition": "The energy of the saddle less that of the path's end.", "eV": {"r²SCAN+rVV10": 0.63, "HSE06-D3(BJ)": 0.64, "rev-vdW-DF2": 0.61, "RPBE": 0.63, "ωB97M-V": 0.73}, "agreement": "The slab's 4 methods with dispersion span 0.12 eV, or 19% of r²SCAN+rVV10's value.", "zero_point_term_to_add_eV": {"r²SCAN+rVV10": -0.12}}, {"quantity": "largest rise", "definition": "Each method's own largest rise from one state to a later one, between the reactants and the products, among the states that it calculated. In r²SCAN+rVV10 it's from the path's end to the products apart.", "eV": {"r²SCAN+rVV10": 0.8, "HSE06-D3(BJ)": 0.64, "rev-vdW-DF2": 0.67, "RPBE": 0.6, "ωB97M-V": 0.76}, "agreement": "The slab's 4 methods with dispersion span 0.16 eV, or 20% of r²SCAN+rVV10's value.", "zero_point_term_to_add_eV": {"r²SCAN+rVV10": -0.09}}, {"quantity": "adsorption energy", "definition": "The energy of the adsorbed complex less that of the reactants apart. It's negative where the gas binds, before it reacts. Only places near the reacting sites were searched.", "eV": {"r²SCAN+rVV10": -2.06, "HSE06-D3(BJ)": -2.01, "rev-vdW-DF2": -1.71, "RPBE": 0.29, "ωB97M-V": -1.98}, "agreement": "The slab's 4 methods with dispersion agree on the sign, and span 0.35 eV, or 17% of r²SCAN+rVV10's value. RPBE, without dispersion, has the opposite sign to r²SCAN+rVV10."}, {"quantity": "reaction energy", "definition": "The energy of the products apart less that of the reactants apart. It's negative where the step releases energy. The surface after was relaxed from this path's end, and may not be in its lowest form.", "eV": {"r²SCAN+rVV10": -1.54, "HSE06-D3(BJ)": -1.7, "rev-vdW-DF2": -1.33, "RPBE": -0.14, "ωB97M-V": -1.59}, "agreement": "The slab's 4 methods with dispersion agree on the sign, and span 0.37 eV, or 24% of r²SCAN+rVV10's value. RPBE, without dispersion, has the same sign as r²SCAN+rVV10."}, {"quantity": "reaction energy to the lowest product found", "definition": "The same equation's energy, to the lowest product of a separate search over sites and conformers, which a learned potential proposed and DFT relaxed. No path to that product was calculated. This case's series take this value. Its route or site, before it relaxed: at an OH bonded to two Al, with that group's own hydrogen. In it O128 is bonded to Al109, Al100 and Hf155; Hf155 is bonded to O172, O162, O128, O167, O116 and O124.", "eV": {"r²SCAN+rVV10": -1.65, "HSE06-D3(BJ)": -1.76, "rev-vdW-DF2": -1.41, "RPBE": -0.16, "ωB97M-V": -1.7}, "agreement": "The slab's 4 methods with dispersion agree on the sign, and span 0.35 eV, or 21% of r²SCAN+rVV10's value. RPBE, without dispersion, has the same sign as r²SCAN+rVV10."}, {"quantity": "reaction energy before anything leaves", "definition": "The energy of the path's end less that of the reactants apart.", "eV": {"r²SCAN+rVV10": -2.33, "HSE06-D3(BJ)": -2.33, "rev-vdW-DF2": -2.01, "RPBE": -0.03, "ωB97M-V": -2.35}, "agreement": "The slab's 4 methods with dispersion agree on the sign, and span 0.34 eV, or 15% of r²SCAN+rVV10's value."}, {"quantity": "desorption energy of what leaves", "definition": "The energy of the products apart less that of the path's end. It includes the surface's relaxation afterwards, and no barrier to it was searched for.", "eV": {"r²SCAN+rVV10": 0.8, "HSE06-D3(BJ)": 0.64, "rev-vdW-DF2": 0.67, "RPBE": -0.11, "ωB97M-V": 0.76}, "agreement": "The slab's 4 methods with dispersion agree on the sign, and span 0.16 eV, or 20% of r²SCAN+rVV10's value. RPBE, without dispersion, has the opposite sign to r²SCAN+rVV10.", "zero_point_term_to_add_eV": {"r²SCAN+rVV10": -0.09}}], "notes": ["No rate is given, since the barrier or the vibrations that were calculated don't support one."], "states": {"about": "All of these are r²SCAN+rVV10's, unless a key names another method. An atom's number is its place in the cell, and a bonded neighbour is any atom within about 1.3 times the sum of the covalent radii, which at a saddle can be a mere contact. Energies count from the surface before the step, with any arriving gas far away. An imaginary wavenumber is from DFT's curvature along a direction that the optimiser's model gave, so its size is a lower limit. Stiff vibrations are the harmonic ones above 1300 cm⁻¹, of the atoms around the reacting bonds alone. A slab's gap and edges are those of the whole thin slab at its k-points, surface states and underside included, so they aren't the material's own. Where a molecule has no bound empty level, its LUMO is a state of its box. The dipole is the whole cell's, and is positive where its positive end is on top.", "in_order": [{"state": "the surface before the step", "is": "a minimum", "lengths_Å": {"O114–H135": 0.96}, "stiff_vibrations_per_cm": [3615, 3837], "bonded_neighbours_Å": {"O114": "H135 0.96, Al110 1.83, Al100 1.94", "O128": "H151 0.97, Al109 1.82, Al100 1.93", "H135": "O114 0.96"}, "bader_charges_e": {"O114": -1.43, "O128": -1.5, "H135": 0.57}, "gap_eV": {"r²SCAN+rVV10": 5.0, "HSE06-D3(BJ)": 5.69}, "band_edges_from_the_vacuum_eV": {"r²SCAN+rVV10": {"highest_filled": -5.57, "lowest_empty": -0.57}, "HSE06-D3(BJ)": {"highest_filled": -6.32, "lowest_empty": -0.63}}, "dipole_e_Å": 0.84}, {"state": "the arriving gas", "is": "a molecule of HfC₄H₁₂O₄", "lengths_Å": {"Hf155–O162": 1.92}, "stiff_vibrations_per_cm": [1483, 1493, 1495, 2980, 3039, 3040], "bonded_neighbours_Å": {"Hf155": "O157 1.92, O162 1.92, O167 1.92, O172 1.92", "O162": "C161 1.39, Hf155 1.92"}, "bader_charges_e": {"Hf155": 2.65, "O162": -1.27}, "homo_lumo_gap_eV": {"r²SCAN+rVV10": 6.05, "HSE06-D3(BJ)": 6.56}}, {"state": "the adsorbed complex", "is": "a minimum off the path, the lowest that was found with the gas whole, which may lie at another site", "energy_eV": -2.06, "lengths_Å": {"Hf155–O162": 2.04, "Hf155–O128": 2.37, "Hf155–O114": 2.39}, "stiff_vibrations_per_cm": [1465, 1478, 1499, 2944, 3004, 3058, 3494, 3535], "bonded_neighbours_Å": {"O114": "H135 0.98, Al110 1.85, Al100 1.97, Hf155 2.39", "O128": "H151 0.98, Al109 1.87, Al100 2.00, Hf155 2.37", "Hf155": "O172 1.99, O167 2.03, O162 2.04, O157 2.05, O128 2.37, O114 2.39, O121 2.41", "O162": "C161 1.41, Hf155 2.04"}, "bader_charges_e": {"O114": -1.48, "O128": -1.48, "Hf155": 2.7, "O162": -1.25, "sum over the atoms from the gas": -0.04}, "gap_eV": {"r²SCAN+rVV10": 4.72, "HSE06-D3(BJ)": 5.48}, "dipole_e_Å": 0.2, "other_bonds_since_the_reactants": "O121–Hf155 formed"}, {"state": "the path's start", "is": "a minimum", "energy_eV": -1.75, "lengths_Å": {"H135–O162": 1.76, "Hf155–O114": 2.38, "O114–H135": 0.98, "Hf155–O128": 2.26, "Hf155–O162": 2.05}, "other_bonds_since_the_reactants": "O121–Hf155 formed"}, {"state": "the saddle", "is": "a saddle", "energy_eV": -1.7, "lengths_Å": {"H135–O162": 1.37, "Hf155–O114": 2.32, "O114–H135": 1.08, "Hf155–O128": 2.32, "Hf155–O162": 2.16}, "angles_deg": {"O114–H135–O162": 146, "Hf155–O162–H135": 77, "H135–O114–Hf155": 74, "O162–Hf155–O114": 63}, "imaginary_wavenumber_per_cm": 79, "bonded_neighbours_Å": {"O114": "H135 1.08, Al110 1.82, Al100 1.94, Hf155 2.32", "O128": "H151 0.98, Al109 1.84, Al100 1.98, Hf155 2.32", "H135": "O114 1.08, Hf155 2.28", "Hf155": "O167 1.98, O157 1.99, O172 2.07, O162 2.16, O121 2.29, O114 2.32, O128 2.32, H135 2.28", "O162": "C161 1.40, Hf155 2.16"}, "bader_charges_e": {"O114": -1.54, "O128": -1.49, "H135": 0.65, "Hf155": 2.71, "O162": -1.25}, "gap_eV": {"r²SCAN+rVV10": 4.74, "HSE06-D3(BJ)": 5.54}, "dipole_e_Å": 0.09, "other_bonds_since_the_reactants": "O121–Hf155 formed"}, {"state": "the path's end", "is": "a minimum", "energy_eV": -2.33, "lengths_Å": {"H135–O162": 0.99, "Hf155–O114": 2.05, "O114–H135": 2.4, "Hf155–O128": 2.35, "Hf155–O162": 2.47}, "bonded_neighbours_Å": {"O114": "Al110 1.79, Al100 1.88, Hf155 2.05", "O128": "H151 0.98, Al109 1.83, Al100 2.00, Hf155 2.35", "H135": "O162 0.99", "Hf155": "O167 1.96, O157 2.01, O114 2.05, O172 2.07, O121 2.32, O128 2.35, O162 2.47", "O162": "H135 0.99, C161 1.43, Hf155 2.47"}, "bader_charges_e": {"O114": -1.56, "O128": -1.49, "H135": 0.63, "Hf155": 2.71, "O162": -1.2}, "gap_eV": {"r²SCAN+rVV10": 4.74, "HSE06-D3(BJ)": 5.49}, "dipole_e_Å": 0.38, "other_bonds_since_the_reactants": "O121–Hf155 formed"}, {"state": "the surface after the step", "is": "a minimum", "lengths_Å": {"Hf155–O114": 2.05, "Hf155–O128": 2.27}, "stiff_vibrations_per_cm": [3465], "bonded_neighbours_Å": {"O114": "Al110 1.79, Al100 1.89, Hf155 2.05", "O128": "H151 0.98, Al109 1.83, Al100 2.05, Hf155 2.27", "Hf155": "O167 1.93, O157 1.98, O172 2.04, O114 2.05, O128 2.27, O121 2.29"}, "bader_charges_e": {"O114": -1.56, "O128": -1.49, "Hf155": 2.71}, "gap_eV": {"r²SCAN+rVV10": 5.1, "HSE06-D3(BJ)": 5.85}, "band_edges_from_the_vacuum_eV": {"r²SCAN+rVV10": {"highest_filled": -5.97, "lowest_empty": -0.87}, "HSE06-D3(BJ)": {"highest_filled": -6.77, "lowest_empty": -0.92}}, "dipole_e_Å": 0.38, "other_bonds_since_the_reactants": "O121–Hf155 formed"}, {"state": "the leaving gas", "is": "a molecule of CH₄O", "lengths_Å": {"H135–O162": 0.96}, "stiff_vibrations_per_cm": [1376, 1475, 1495, 1508, 2989, 3037, 3113, 3832], "bonded_neighbours_Å": {"H135": "O162 0.96", "O162": "H135 0.96, C161 1.42"}, "bader_charges_e": {"H135": 0.56, "O162": -1.11}, "homo_lumo_gap_eV": {"r²SCAN+rVV10": 6.43, "HSE06-D3(BJ)": 7.07}}]}, "structures": {"about": "Positions in Å of the reacting groups and the atoms that hold them, with the vacuum along +z. The slab is periodic in its plane, so two bonded atoms may be printed a cell apart. The minima and saddles are r²SCAN+rVV10's.", "the path's start": "Al100 1.81 5.23 11.25; Al109 3.59 3.11 11.66; Al110 2.72 7.81 11.72; O114 1.69 6.61 12.63; O121 0.74 4.30 12.62; O128 3.20 4.70 12.52; H135 1.02 7.04 13.19; H151 3.99 5.30 12.53; Hf155 2.03 5.08 14.42; C156 4.82 5.88 15.67; O157 3.57 6.15 15.13; H158 5.59 6.54 15.24; H159 4.83 6.03 16.76; H160 5.13 4.84 15.48; C161 0.23 7.09 16.08; O162 0.75 6.61 14.88; H163 -0.82 7.39 15.96; H164 0.26 6.33 16.88; H165 0.79 7.96 16.43; C166 -0.54 3.95 15.75; O167 0.83 3.97 15.56; H168 -0.97 2.99 15.41; H169 -1.05 4.77 15.21; H170 -0.80 4.04 16.81; C171 3.36 2.63 15.95; O172 3.26 3.38 14.76; H173 3.80 3.22 16.76; H174 2.38 2.29 16.29; H175 4.01 1.76 15.78", "the saddle": "Al100 1.80 5.24 11.27; Al109 3.58 3.12 11.68; Al110 2.70 7.80 11.72; O114 1.63 6.63 12.61; O121 0.72 4.28 12.61; O128 3.18 4.69 12.57; H135 1.17 7.13 13.44; H151 3.95 5.30 12.59; Hf155 1.84 5.17 14.40; C156 4.67 5.63 15.68; O157 3.43 6.06 15.21; H158 5.49 6.22 15.23; H159 4.74 5.77 16.77; H160 4.85 4.57 15.46; C161 1.17 8.04 15.71; O162 0.85 7.05 14.77; H163 0.48 8.90 15.63; H164 1.08 7.65 16.73; H165 2.20 8.41 15.58; C166 -0.80 4.94 16.12; O167 0.40 4.49 15.58; H168 -1.66 4.45 15.63; H169 -0.93 6.02 15.99; H170 -0.85 4.70 17.19; C171 2.64 2.65 16.06; O172 2.70 3.33 14.84; H173 3.20 3.18 16.84; H174 1.60 2.54 16.41; H175 3.09 1.65 15.96", "the path's end": "Al100 1.80 5.25 11.27; Al109 3.58 3.13 11.69; Al110 2.66 7.75 11.72; O114 1.59 6.60 12.56; O121 0.70 4.32 12.64; O128 3.21 4.69 12.59; H135 1.84 8.43 14.10; H151 3.98 5.29 12.56; Hf155 1.80 5.51 14.28; C156 4.63 5.50 15.64; O157 3.51 6.16 15.13; H158 5.56 5.97 15.26; H159 4.66 5.57 16.73; H160 4.64 4.44 15.37; C161 1.81 8.42 16.09; O162 1.43 7.89 14.82; H163 1.52 9.47 16.17; H164 1.28 7.85 16.85; H165 2.88 8.31 16.25; C166 -0.95 6.09 15.85; O167 0.24 5.50 15.47; H168 -1.80 5.66 15.29; H169 -0.95 7.18 15.67; H170 -1.14 5.93 16.92; C171 2.03 3.13 16.17; O172 2.25 3.57 14.85; H173 2.52 3.77 16.91; H174 0.96 3.11 16.42; H175 2.44 2.11 16.30"}, "run_times": ["search for the step's paths with the learned potential PET-MAD and D3(BJ) (175 atoms): 7,580 s on 16 vCPUs (Intel Xeon).", "first guesses at the step's saddles with the learned potential PET-MAD and D3(BJ) (175 atoms): 985 s on 16 vCPUs (AMD EPYC).", "searches for saddles and their ends with a learned potential, and not DFT, 3 runs (175 atoms): 32 to 370 s each on one shared H100.", "turning groups about their bonds, with no energies: 4 s on 4 vCPUs (AMD EPYC).", "relaxations with a learned potential, and not DFT, 2 runs (169 to 175 atoms): 39 to 57 s each on one shared H100.", "checks of the proposed structures with the learned potential PET-MAD and D3(BJ), 2 runs (175 atoms): 87 to 1,160 s each on 8 vCPUs (AMD EPYC).", "r²SCAN+rVV10 relaxation in our DFT code, with the learned potential PET-MAD choosing the steps, 10 runs (154 to 175 atoms): 34 to 194 s each on 16 vCPUs (AMD EPYC, Intel Xeon).", "r²SCAN+rVV10 single point in our DFT code, with a search for lower electronic states, 13 runs (154 to 175 atoms): 48 to 136 s each on 16 vCPUs (AMD EPYC).", "r²SCAN+rVV10 relaxation of a molecule in our DFT code, with the learned potential PET-MAD choosing the steps (21 atoms): 103 s on 16 vCPUs (AMD EPYC).", "r²SCAN+rVV10 single point of a molecule in our DFT code, with a search for lower electronic states (21 atoms): 54 s on 16 vCPUs (AMD EPYC).", "r²SCAN+rVV10 search for saddles and their ends in our DFT code, with the learned potential PET-MAD choosing the steps (175 atoms): 1,553 s on 16 vCPUs (AMD EPYC).", "search for the lowest product with the learned potential PET-MAD and D3(BJ) (175 atoms): 937 s on 16 vCPUs (AMD EPYC).", "r²SCAN+rVV10 relaxation of a molecule in our DFT code, with the learned potential PET-MAD choosing the steps, 2 runs (6 atoms): 27 s each on 8 vCPUs (AMD EPYC).", "r²SCAN+rVV10 single point of a molecule in our DFT code, with a search for lower electronic states, 2 runs (6 atoms): 22 to 26 s each on 8 vCPUs (AMD EPYC).", "rev-vdW-DF2 single point in our DFT code, with a search for lower electronic states, 2 runs (154 to 169 atoms): 30 to 48 s each on 16 vCPUs (AMD EPYC).", "RPBE single point in our DFT code, with a search for lower electronic states, 2 runs (154 to 169 atoms): 27 to 40 s each on 16 vCPUs (AMD EPYC).", "HSE06-D3(BJ) single point in our DFT code, with a search for lower electronic states (169 atoms): 19 s on one H200.", "ωB97M-V single point in our DFT code, with a search for lower electronic states, 2 runs (154 to 169 atoms): 21 to 22 s each on one H200.", "rev-vdW-DF2 single point of a molecule in our DFT code, with a search for lower electronic states (21 atoms): 39 s on 16 vCPUs (AMD EPYC).", "RPBE single point of a molecule in our DFT code, with a search for lower electronic states (21 atoms): 25 s on 16 vCPUs (AMD EPYC).", "HSE06-D3(BJ) single point of a molecule in our DFT code, with a search for lower electronic states (21 atoms): 12 s on one H200.", "ωB97M-V single point of a molecule in our DFT code, with a search for lower electronic states (21 atoms): 24 s on one H200.", "rev-vdW-DF2 single point of a molecule in our DFT code, with a search for lower electronic states (6 atoms): 23 s on 8 vCPUs (Intel Xeon).", "RPBE single point of a molecule in our DFT code, with a search for lower electronic states (6 atoms): 14 s on 8 vCPUs (Intel Xeon).", "HSE06-D3(BJ) single point of a molecule in our DFT code, with a search for lower electronic states (6 atoms): 24 s on 8 vCPUs (Intel Xeon).", "ωB97M-V single point of a molecule in our DFT code, with a search for lower electronic states (6 atoms): 50 s on 8 vCPUs (AMD EPYC).", "HSE06-D3(BJ) single point in our DFT code, with a search for lower electronic states (154 atoms): 18 s on one H100.", "rev-vdW-DF2 single points on 4 structures in our DFT code, with a search for lower electronic states (175 atoms): 263 s on 16 vCPUs (AMD EPYC).", "RPBE single points on 4 structures in our DFT code, with a search for lower electronic states (175 atoms): 154 s on 16 vCPUs (AMD EPYC).", "HSE06-D3(BJ) single points on 4 structures in our DFT code, with a search for lower electronic states (175 atoms): 59 s on one H200.", "ωB97M-V single points on 4 structures in our DFT code, with a search for lower electronic states (175 atoms): 97 s on one H200.", "r²SCAN+rVV10 force constants by finite differences in our DFT code, 6 runs (21 to 175 atoms): 297 to 1,322 s each on 16 vCPUs (AMD EPYC, Intel Xeon).", "r²SCAN+rVV10 force constants by finite differences in our DFT code (6 atoms): 142 s on 8 vCPUs (Intel Xeon)."]}